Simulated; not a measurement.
{"formula": "BaLaAuSeS2", "space_group": "Cmcm", "property": "point defect", "of": {"defect": "Y on Ba's site"}, "method": {"name": "HSE06 supercell at one k-point, with the atoms held where r²SCAN+rVV10 left them after a search in PBEsol, and corrected for its size", "program": "VASP 6.6.1, with our DFT code for the band gap and the permittivities, and pydefect 0.10.1 for the correction"}, "notes": ["Charges from +1 to −1 were calculated, in a supercell of 60 atoms whose images lie 10.9 Å apart. There, at one mean-value k-point, away from Γ, VASP relaxed twelve defect structures with PBEsol, and then, with r²SCAN+rVV10, the best at each charge that the defect held. A relaxation stops, often at its first step in the second functional, once it is predicted to gain under 4 meV more in the first or 8 meV in the second, and that gain is counted. One that runs out of steps may have up to 50 meV left. The size correction (after Kumagai and Oba) uses a static permittivity of 12.2 to 19.1 by axis.", "This Y has its usual valence at a charge of +1, so at −1 the last electrons may be trapped on the host's atoms beside it. Only the nearest neighbours are listed, so longer bonds may be left out.", "The remaining notes are on the crystal's structure and ground state.", "The gap in r²SCAN+rVV10 is typically 20 to 30% too narrow, by our tests."], "caution": "Some of these results are doubtful; see the notes after them.", "structure": {"cell": {"a": 4.231, "b": 13.939, "c": 10.941}, "sites": [["Ba", "4c", 0, 0.2414, 0.25], ["La", "4a", 0, 0, 0], ["Au", "4c", 0, 0.5334, 0.25], ["Se", "4c", 0, 0.9139, 0.25], ["S", "8f", 0, 0.3636, 0.5637]], "relaxed_in": "r²SCAN+rVV10", "starting_structure": "a calculated one from the Open Quantum Materials Database"}, "values": {"host_band_gap_eV": 2.43, "stable_charges": null, "transition_levels": [{"charges": "+1/-1", "above_valence_band_eV": null, "below_conduction_band_eV": null}]}, "ground_state": {"method": "r²SCAN+rVV10", "program": "our DFT code", "energy_above_hull_meV_per_atom": 44, "magnetic_order": "none"}, "notes_on_the_results": {"notes": ["VASP then ran HSE06 on two of the defect's structures and on the perfect cell, with the atoms held. Those are the states that were stable in r²SCAN or might become so, and the hybrid hasn't tested any other charge. The valence-band top is the perfect cell's highest level, moved by r²SCAN's step from its k-point to the true top, and the gap of 2.4 eV is HSE06's by our DFT code. These values leave out spin–orbit coupling, which narrows the ground state's gap by 0.02 eV.", "As the Fermi level rises through the gap, the defect's charge seems to go from +1 to −1. (+1/−1) isn't settled: at a charge of 0, the search for a trapped electron found only one that has at most a quarter of its orbital on any one atom, and whose depth this method can't give. Such a carrier can still be a small polaron that one atom shares with its neighbours. By r²SCAN or r²SCAN+rVV10, with the self-interaction taken out, most that we examined had over two thirds of their orbital on seven atoms. Whatever that state's energy, the charges +1 and −1 cross 1.85 eV above the valence-band top and 0.58 eV below the conduction-band bottom, so the donor level is at least that deep. The charge of −1 may not be stable at all, since the state at a charge of 0 may lie lower.", "Counting from the valence-band top, the study from r²SCAN+rVV10's energies, in the same gap, has (+1/−1) unsettled at 1.76 eV.", "At a charge of +1, it has 3 S at 2.67 to 2.81 Å, 2 Se at 2.90 Å and 2 Au at 3.19 Å, where Ba had 2 Se at 3.20 Å, 6 S at 3.28 to 3.83 Å and 2 Au at 3.59 Å (of which 3 S are now 4.45 to 4.84 Å away), and lies 1.2 Å off the site, and 2 Au atoms have moved 0.9 Å towards the defect's site. At a charge of −1, it has 3 S at 2.68 to 2.86 Å, 2 Au at 2.92 Å and 2 Se at 2.93 Å, where Ba had 2 Se at 3.20 Å, 6 S at 3.28 to 3.83 Å and 2 Au at 3.59 Å (of which 3 S are now 4.69 to 4.86 Å away), and lies 1.3 Å off the site, and 2 Au atoms have moved 1.3 to 1.4 Å towards the defect's site.", "Much of the conduction-band bottom lies on La, whose 4f levels r²SCAN+rVV10 misplaces, so the defect's levels are less sure than usual.", "HSE06 often makes so wide a gap too narrow, by a few tenths of an eV or, in the widest, by over 2 eV, so levels may lie further from one edge or both than is given, and one just inside the true gap may be missed."], "on_the_method": {"known_error": "Twenty donors' levels were 0.13 eV from measured ones on average, but the eight deeper than 0.1 eV were 0.3 off and the worst 1.2."}}, "run_times": {"this_property": ["Our DFT code, r²SCAN single point, 2 runs (12 atoms): 14 s (48 k-points) and 22 s (144 k-points) on 4 vCPUs (AMD EPYC).", "Our DFT code, r²SCAN single point with band energies (12 atoms, 48 k-points, bands at 52 k-points): 9 s on 16 vCPUs (AMD EPYC).", "Our DFT code, r²SCAN single point with band energies, 2 runs (12 atoms, 48 k-points, bands at 8 k-points): 10 to 19 s each on 4 vCPUs (AMD EPYC).", "Our DFT code, HSE06 single point with band energies (12 atoms, 48 k-points, bands at 2 k-points): 3.4 min on 16 vCPUs (AMD EPYC).", "Our DFT code, r²SCAN single point with band energies (12 atoms, 81 k-points, bands at 4 k-points): 12 s on 4 vCPUs (AMD EPYC).", "Our DFT code, r²SCAN DFPT Γ-point phonons, permittivity and Born charges with their ground state (12 atoms, 81 k-points, further k-points of its own for the field's response): 57 s on 16 vCPUs (AMD EPYC).", "pydefect, finite-size charge corrections, 20 runs: 2 to 4 s each on 4 vCPUs, summing to 60 s.", "Its runs, timed or not, include those on the perfect crystal, and the semilocal search for the defect's structures."]}}